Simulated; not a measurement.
{"formula": "HgPdIr2O6", "space_group": "Cmmm", "property": "Bader charges", "method": {"name": "r²SCAN, with Bader's analysis of the density", "program": "our DFT code", "known_error": "In our tests on over 100 crystals, our DFT code's and VASP's mean charges of an element differed by 0.01 e in the median, and by about 0.3 e at most, in perchlorates, where our DFT code's match a calculation with all the electrons."}, "notes": ["A Bader charge is not an oxidation state: in a salt it's usually smaller, and in an alloy it also counts how the atoms share the space.", "Our own script averages the atoms' charges, and gives any maximum of the density on a bond between two like atoms of a non-metal or metalloid to those atoms.", "Electrons between the atoms, as in an electride, count as an atom's unless the density has a maximum there.", "The values leave out spin–orbit coupling."], "caution": "The crystal's structure or ground state is in some doubt; see the notes after the results.", "values": {"mean_charges_e": {"Hg": 0.96, "Pd": 0.96, "Ir": 1.83, "O": -0.93}, "mean_basin_volumes_Å3": {"Hg": 17.7, "Pd": 15.9, "Ir": 12.2, "O": 10.1}}, "structure": {"cell": {"a": 7.185, "b": 10.555, "c": 3.122}, "sites": [["Hg", "2a", 0, 0, 0], ["Pd", "2b", 0.5, 0, 0], ["Ir", "4f", 0.25, 0.25, 0.5], ["O", "4j", 0, 0.1831, 0.5], ["O", "8p", 0.2036, 0.3676, 0]], "relaxed_in": "r²SCAN", "starting_structure": "a calculated one from the Open Quantum Materials Database"}, "ground_state": {"method": "r²SCAN", "program": "our DFT code", "energy_above_hull_meV_per_atom": 31, "magnetic_order": "none"}, "notes_on_the_results": {"notes": ["The remaining notes are on the crystal's structure and ground state.", "Spin–orbit coupling takes the ground state's density of states at the Fermi level from 0.51 to 0.30 per eV per atom. So large a change may come from a sharp peak, and is then unreliable."]}, "run_times": {"this_property": ["Our DFT code, r²SCAN single point with Bader charges (10 atoms, 768 k-points): 32 s on 4 vCPUs (Intel Xeon)."]}}